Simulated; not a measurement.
{"formula": "V6Fe7", "space_group": "R-3m", "property": "magnetocrystalline anisotropy and orbital moments", "method": {"name": "r²SCAN with spin–orbit coupling, in the projected form, by second variation, summed by tetrahedra, without the spins' canting", "program": "dft", "known_error": "On 20 ferromagnetic metals in our tests, given their measured structures and orders, it had the measured easy direction for 16 and the anisotropy constant within a factor of two for 10, but another order can reverse its sign. r²SCAN has no unique form for spins that can tilt. On 60 random magnets with small cells, in the DFT code but with smearing, older PAW data and coarser k-meshes, the spin–orbit part in its multicollinear form, which we trust less, differed from the projected form's by a median of 21%, and had the other sign for 6."}, "notes": ["The anisotropy field is 2K/M, the magnetic hardness is √(K/μ₀M²), and the bound on the energy product is for a coercivity as large as that field.", "The anisotropy is for 0 K, and includes the dipolar energy. We haven't tested the orbital moments against measurements.", "The remaining notes are on the crystal's structure and ground state.", "r²SCAN puts the magnetic metals Cr, Fe and Co too low in energy beside many of their compounds, so one that has been made can seem unstable, most of all where that element is among its competing phases.", "r²SCAN can give a metal moments that are too large, or that the real one lacks, and can choose the wrong order.", "r²SCAN's large moments on V made several metals' volumes over 5% too large in our tests."], "values": {"anisotropy_constant_MJ_per_m3": 0.74, "anisotropy_energy_meV_per_magnetic_atom": 0.068, "easy_axis": "c", "direction_is_clear_of_the_k_point_error": true, "anisotropy_field_T": 3.2, "magnetic_hardness_parameter": 1.67, "bound_on_the_energy_product_kJ_per_m3": 67, "spin_magnetisation_T": 0.58, "orbital_moments_μB": {"spins along c": {"V1": -0.024, "V2": -0.048, "V3": -0.033, "Fe1": 0.048, "Fe2": 0.056}, "spins along a": {"V1": -0.022, "V2": -0.05, "V3": -0.016, "Fe1": 0.057, "Fe2": 0.048}}}, "structure": {"cell": {"a": 4.694, "c": 25.188}, "sites": [["V", "6c", 0, 0, 0.1675], ["V", "6c", 0, 0, 0.3516], ["V", "6c", 0, 0, 0.4557], ["Fe", "3a", 0, 0, 0], ["Fe", "18h", 0.1661, 0.8339, 0.7439]], "relaxed_in": "r²SCAN", "starting_structure": "a calculated one, made by putting other elements into a structure from the Materials Project or the Crystallography Open Database and relaxing it with the learned potential PET-OMat"}, "ground_state": {"method": "r²SCAN", "program": "dft", "energy_above_hull_meV_per_atom": 126, "magnetic_order": "ferrimagnetic"}, "notes_on_the_results": {"notes": ["In the calculated order, spins are parallel out to 2.37 Å, and opposed in all of the Fe2–V1 pairs at 2.61 Å and in all at 2.65 Å. That leaves out the V atoms with smaller moments. An element's sites are numbered as they come in the structure. The real crystal's pattern can be another.", "Spin–orbit coupling is added to the collinear state by second variation. In r²SCAN the spin moments within atomic spheres are V1 −0.75, V2 −1.65, V3 −0.22, Fe1 2.28, Fe2 2.09 μB. The magnetic atoms are taken to be those of V1, V2, Fe1 and Fe2.", "The easy axis is c. Spins at right angles to it, along a, cost 0.068 meV per magnetic atom more, so K = 0.74 MJ/m³, to within about 0.13 from the k-points and how they are summed.", "In meV per magnetic atom, the energy along a less that along c is made of +0.067 from spin–orbit coupling in second variation with smearing, +0.024 from removing the smearing and −0.023 from the dipolar fields between the atoms (without a sample's shape). Half the change in each element's spin–orbit energy is V −0.006, Fe +0.071. That splits what two elements cause together equally between them, and would add up to the first part if second order were exact.", "Orbital moments are means over a site's atoms, projected on orthogonalised (Löwdin) atomic orbitals, in second variation, and positive where parallel to the atom's spin.", "The dipolar part is summed over the spin density of the run without spin–orbit coupling. It leaves out each atom's field on itself, taking an atom to be all the points that lie nearest to it.", "In its projected form, r²SCAN sees the spin density only along the direction that is being tested, so a tilt of the spins away from that direction has no exchange field. Symmetry lets the spins cant when they lie along some of these directions. The projected form leaves out the energy of that canting, which can exceed the whole anisotropy, and reverse its sign.", "The finest k-mesh has 6,912 points. The directions' energies are summed on it by tetrahedra, which have no smearing but converge more slowly with the k-mesh. The density, the spin and orbital moments and the elements' shares have a Gaussian smearing of 0.1 eV. The PAW data and the cutoff, of 561 eV, are the defaults of the DFT code."]}, "run_times": {"this_property": ["r²SCAN single point (13 atoms, 256 k-points, spin-polarised): 25 s on 4 vCPUs (Intel Xeon).", "NumPy and SciPy, dipolar sum over the spin density: 6 s on 4 vCPUs (Intel Xeon).", "r²SCAN single point with force-theorem magnetic anisotropy, continued from the converged state, 2 runs (13 atoms, 256 k-points, spin-polarised): 3.8 min (2,048-point k-mesh for the non-self-consistent bands) and 9.2 min (6,912-point k-mesh for the non-self-consistent bands) on 4 vCPUs (Intel Xeon).", "Together these used 54 vCPU-minutes."]}}